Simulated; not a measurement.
{"formula": "Li2PaMoO6", "space_group": "P-1", "property": "band gap", "method": {"name": "HSE06, without phonons or spin–orbit coupling", "program": "dft", "known_error": "In our one test on a magnet of a 4d or 5d metal HSE06's gap was about 2 eV wider than the measured one, and in 44 magnetic insulators of 3d metals it missed by 0.7 eV on average."}, "notes": ["The least direct gap is taken within one spin.", "Spin–orbit coupling, which is left out, may narrow this gap, as it does those of UO₃'s forms by 0.4 to 1.0 eV (Wei et al., 2025).", "Without it, HSE06's gaps for four of those are 0.3 to 1.3 eV wider than the measured ones.", "HSE06's band edges were sought on its k-mesh, at points where the ground state's bands lie at or near their edges, and where its own levels pointed to a narrower gap. So a place that symmetry doesn't fix is usually taken from those bands, and is only rough.", "An atomic sphere holds only a third to three quarters of a 4d or 5d ion's spin.", "Coordinates of k are in the reciprocal axes of the conventional cell.", "The remaining notes are on the crystal's structure and ground state.", "Few compounds of Pa have been made, so a missing competing phase is likelier than usual.", "r²SCAN can choose the wrong magnetic order, or give one to a crystal that really has none."], "caution": "Some of these results are doubtful; see the notes after them.", "values": {"band_gap_eV": 1.62, "gap_type": "indirect, but nearly direct", "valence_top_at": "near k = (0.58, 0.5, 0.26)", "conduction_bottom_at": "zone-boundary point k = (0.5, 0.5, 0)", "least_direct_gap_eV": 1.64, "least_direct_gap_at": "zone-boundary point k = (0.5, 0.5, 0)", "band_gap_with_spin_orbit_eV": null, "sizes_of_the_largest_moments_within_atomic_spheres_μB": {"Mo": 0.5}}, "structure": {"cell": {"a": 5.133, "b": 5.181, "c": 5.818, "alpha": 64.72, "beta": 64.15, "gamma": 60.55}, "sites": [["Li", "2i", 0.2119, 0.194, 0.3878], ["Pa", "1a", 0, 0, 0], ["Mo", "1h", 0.5, 0.5, 0.5], ["O", "2i", 0.1188, 0.7633, 0.723], ["O", "2i", 0.2633, 0.5885, 0.2823], ["O", "2i", 0.3901, 0.1289, 0.7267]], "relaxed_in": "r²SCAN", "starting_structure": "a calculated one from the Alexandria database"}, "ground_state": {"method": "r²SCAN", "program": "dft", "energy_above_hull_meV_per_atom": 103, "band_gap_eV": 0.35, "band_gap_with_spin_orbit_eV": 0.36, "magnetic_order": "ferromagnetic", "kind_of_order_is_decided_in_this_method": false}, "notes_on_the_results": {"notes": ["Both edges belong to the majority spin.", "HSE06 can hold up moments and open a false gap in a compound of a 4d or 5d metal that is really a metal, as many ruthenates and molybdates are.", "HSE06 with spin–orbit coupling isn't set up here for magnets. The change that the coupling makes in r²SCAN would leave a gap of 1.63 eV, but what it does to this partly filled shell there needn't hold in HSE06.", "The remaining notes are on the crystal's structure and ground state.", "The magnetic order is undecided, since the lowest states are too close to rank with confidence.", "The gap depends on the order: in r²SCAN and on the same k-points, another state, with opposed spins and no net moment, has a gap that is 0.23 eV wider."]}, "run_times": {"this_property": ["HSE06 single point with band energies (10 atoms, 60 k-points, bands at 11 k-points, spin-polarised): 93 s on 16 vCPUs (AMD EPYC)."]}}